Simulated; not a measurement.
{"formula": "Ni2Ge3", "space_group": "Pnma", "property": "electric field gradients and quadrupole couplings", "method": {"name": "r²SCAN", "program": "our DFT code", "known_error": "In our tests on 74 crystals, 83 quadrupole couplings of various elements lay typically 10% from the measured ones, and within 25% four times in five, though small ones can be far off."}, "notes": ["The gradients are for atoms at rest. Vzz is the tensor's principal value of largest size. A coupling is the size of eQVzz/h, for the isotope's tabulated quadrupole moment Q (Stone, IAEA, INDC(NDS)-0833, 2021). A site's number counts its element's sites in the structure's order."], "caution": "Some of these results are doubtful; see the notes after them.", "structure": {"cell": {"a": 15.959, "b": 3.084, "c": 5.946}, "sites": [["Ni", "4c", 0.0007, 0.25, 0.1899], ["Ni", "4c", 0.3332, 0.25, 0.2067], ["Ge", "4c", 0.0704, 0.25, 0.5515], ["Ge", "4c", 0.2672, 0.25, 0.8475], ["Ge", "4c", 0.3911, 0.25, 0.5826]], "relaxed_in": "r²SCAN", "starting_structure": "a guess, made by putting other elements into another crystal's structure, and relaxing or resizing it with learned potentials"}, "values": {"sites": {"Ni1": {"Vzz_1e21_V_per_m2": -0.46, "asymmetry": 0.75, "isotope": "61Ni", "quadrupole_coupling_size_MHz": 1.81, "highest_NQR_line_MHz": 0.986}, "Ni2": {"Vzz_1e21_V_per_m2": -1.94, "asymmetry": 0.99, "isotope": "61Ni", "quadrupole_coupling_size_MHz": 7.59, "highest_NQR_line_MHz": 4.38}, "Ge1": {"Vzz_1e21_V_per_m2": -8.09, "asymmetry": 0.3, "Vzz_axis": "towards a neighbouring Ni", "isotope": "73Ge", "quadrupole_coupling_size_MHz": 38.3, "highest_NQR_line_MHz": 6.34}, "Ge2": {"Vzz_1e21_V_per_m2": -10.0, "asymmetry": 0.24, "Vzz_axis": "at 29° to its shortest bond (to Ni)", "isotope": "73Ge", "quadrupole_coupling_size_MHz": 47.6, "highest_NQR_line_MHz": 7.89}, "Ge3": {"Vzz_1e21_V_per_m2": 12.3, "asymmetry": 0.91, "Vzz_axis": "along b", "isotope": "73Ge", "quadrupole_coupling_size_MHz": 58.3, "highest_NQR_line_MHz": 9.03}}}, "ground_state": {"method": "r²SCAN", "program": "our DFT code", "energy_above_hull_meV_per_atom": 86, "magnetic_order": "none"}, "notes_on_the_results": {"notes": ["By Löwdin's projections, Ge1's p orbital along the axis of Vzz holds 1.01 electrons, and the two across it 0.87 each on average; Ge2's p orbital along the axis of Vzz holds 1.01 electrons, and the two across it 0.82 each on average; Ge3's p orbital along the axis of Vzz holds 0.79 electrons, and the two across it 0.99 each on average. These counts move charge from anions to cations, so they compare only between sites with like neighbours, and to about 0.03 electron. In our tests an imbalance of under 0.2 electron followed the gradient poorly.", "The gradient at Ni1 and Ni2 is less sure than the known error says. In our repeats of gradients over 0.3 × 10²¹ V/m² that passed our other checks, our DFT code's and VASP's sizes differed by over a quarter at 17 of 48 sites of Ni and 12 of 44 of Ir, against 4% of all others.", "At Ni1 and Ni2, a coarser mesh of k-points may change the gradient by up to a quarter, or by 0.04 × 10²¹ V/m² where it is small.", "Where the asymmetry is near 1, Vzz's sign and axis say little."]}, "run_times": {"this_property": ["Our DFT code, r²SCAN single point with electric field gradients, 2 runs (20 atoms): 26 s (336 k-points) and 41 s (624 k-points) on 16 vCPUs (AMD EPYC).", "Our DFT code, r²SCAN single point (20 atoms, 336 k-points): 35 s on 16 vCPUs (AMD EPYC).", "Together these used 27 vCPU-minutes."]}}